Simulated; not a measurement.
{"formula": "SrCaMgSi2O7", "space_group": "P2_1", "property": "infrared spectrum", "method": {"name": "r²SCAN, from the harmonic vibrations at Γ and the Born charges", "program": "dft", "known_error": "In our tests of r²SCAN on 200 measured infrared and Raman lines of 41 crystals, half of the frequencies were within 1.6% and nine in ten within 7%, soft ones worst, but no intensity was compared with a measurement."}, "notes": ["By symmetry, the optical modes are 35A + 34B, seen in both Raman and infrared spectra.", "Only a few kinds of bond are examined in naming a mode's motion, so it may also stretch others.", "The lines are at their harmonic, transverse frequencies. Stability away from Γ wasn't calculated. Intensities are areas, averaged over directions and for a mole of the formula as it's written. A relative one has the largest as 100. Brackets give the direction of the field that is absorbed. Only the main shares of the kinetic energy are given.", "The remaining notes are on the crystal's structure and ground state.", "The gap in r²SCAN is typically 20 to 30% too narrow, by our tests."], "values": {"infrared_active_lines": 69, "strongest_line_cm-1": 1005, "its_intensity_km_per_mol": 1109, "total_intensity_km_per_mol": 6961, "highest_polar_longitudinal_frequency_cm-1": 1086, "lines": [{"frequency_cm-1": 66, "symmetry": "B (⊥ b)", "relative_intensity": 0, "raman_active": true, "kinetic_energy": "O 49%, Ca 32%"}, {"frequency_cm-1": 77, "symmetry": "A (∥ b)", "relative_intensity": 0, "raman_active": true, "kinetic_energy": "O 42%, Sr 26%, Ca 18%"}, {"frequency_cm-1": 87, "symmetry": "A (∥ b)", "relative_intensity": 0, "raman_active": true, "kinetic_energy": "Sr 54%, Ca 33%"}, {"frequency_cm-1": 98, "symmetry": "B (⊥ b)", "relative_intensity": 1, "raman_active": true, "kinetic_energy": "Sr 40%, O 32%, Ca 19%"}, {"frequency_cm-1": 118, "symmetry": "A (∥ b)", "relative_intensity": 0, "raman_active": true, "kinetic_energy": "Sr 79%"}, {"frequency_cm-1": 127, "symmetry": "A (∥ b)", "relative_intensity": 19, "raman_active": true, "kinetic_energy": "O 49%, Ca 31%"}, {"frequency_cm-1": 135, "symmetry": "B (⊥ b)", "relative_intensity": 3, "raman_active": true, "kinetic_energy": "Sr 57%, Ca 18%, O 18%"}, {"frequency_cm-1": 140, "symmetry": "B (⊥ b)", "relative_intensity": 15, "raman_active": true, "kinetic_energy": "Sr 38%, O 35%"}, {"frequency_cm-1": 148, "symmetry": "A (∥ b)", "relative_intensity": 0, "raman_active": true, "kinetic_energy": "O 44%, Ca 38%"}, {"frequency_cm-1": 158, "symmetry": "A (∥ b)", "relative_intensity": 1, "raman_active": true, "kinetic_energy": "Ca 31%, O 28%, Sr 26%"}, {"frequency_cm-1": 161, "symmetry": "B (⊥ b)", "relative_intensity": 6, "raman_active": true, "kinetic_energy": "O 55%, Si 17%"}, {"frequency_cm-1": 164, "symmetry": "A (∥ b)", "relative_intensity": 0, "raman_active": true, "kinetic_energy": "O 40%, Sr 32%, Si 15%"}, {"frequency_cm-1": 171, "symmetry": "B (⊥ b)", "relative_intensity": 8, "raman_active": true, "kinetic_energy": "O 50%, Ca 19%"}, {"frequency_cm-1": 176, "symmetry": "A (∥ b)", "relative_intensity": 2, "raman_active": true, "kinetic_energy": "O 45%, Sr 20%, Si 19%"}, {"frequency_cm-1": 189, "symmetry": "B (⊥ b)", "relative_intensity": 0, "raman_active": true, "kinetic_energy": "O 58%, Si 24%"}, {"frequency_cm-1": 196, "symmetry": "A (∥ b)", "relative_intensity": 0, "raman_active": true, "kinetic_energy": "O 60%, Si 24%"}, {"frequency_cm-1": 205, "symmetry": "A (∥ b)", "relative_intensity": 0, "raman_active": true, "kinetic_energy": "O 49%, Mg 33%"}, {"frequency_cm-1": 208, "symmetry": "B (⊥ b)", "relative_intensity": 5, "raman_active": true, "kinetic_energy": "O 43%, Ca 30%, Si 16%"}, {"frequency_cm-1": 210, "symmetry": "B (⊥ b)", "relative_intensity": 6, "raman_active": true, "kinetic_energy": "Sr 44%, O 35%"}, {"frequency_cm-1": 211, "symmetry": "A (∥ b)", "relative_intensity": 0, "raman_active": true, "kinetic_energy": "O 57%, Si 18%, Mg 17%"}, {"frequency_cm-1": 223, "symmetry": "A (∥ b)", "relative_intensity": 0, "raman_active": true, "kinetic_energy": "O 68%, Mg 22%"}, {"frequency_cm-1": 224, "symmetry": "B (⊥ b)", "relative_intensity": 3, "raman_active": true, "kinetic_energy": "O 63%, Mg 17%, Ca 16%"}, {"frequency_cm-1": 237, "symmetry": "A (∥ b)", "relative_intensity": 8, "raman_active": true, "kinetic_energy": "O 65%, Ca 16%"}, {"frequency_cm-1": 250, "symmetry": "B (⊥ b)", "relative_intensity": 1, "raman_active": true, "kinetic_energy": "O 88%", "motion": "bends Si₂O₇ groups"}, {"frequency_cm-1": 254, "symmetry": "B (⊥ b)", "relative_intensity": 4, "raman_active": true, "kinetic_energy": "O 58%, Mg 17%, Ca 17%"}, {"frequency_cm-1": 266, "symmetry": "A (∥ b)", "relative_intensity": 4, "raman_active": true, "kinetic_energy": "Ca 51%, O 47%"}, {"frequency_cm-1": 270, "symmetry": "B (⊥ b)", "relative_intensity": 19, "raman_active": true, "kinetic_energy": "O 54%, Ca 33%"}, {"frequency_cm-1": 275, "symmetry": "A (∥ b)", "relative_intensity": 0, "raman_active": true, "kinetic_energy": "O 93%", "motion": "bends Si₂O₇ groups"}, {"frequency_cm-1": 305, "symmetry": "B (⊥ b)", "relative_intensity": 6, "raman_active": true, "kinetic_energy": "O 44%, Mg 29%"}, {"frequency_cm-1": 308, "symmetry": "A (∥ b)", "relative_intensity": 0, "raman_active": true, "kinetic_energy": "O 93%", "motion": "bends Si₂O₇ groups"}, {"frequency_cm-1": 314, "symmetry": "A (∥ b)", "relative_intensity": 0, "raman_active": true, "kinetic_energy": "O 80%", "motion": "bends Si₂O₇ groups"}, {"frequency_cm-1": 316, "symmetry": "B (⊥ b)", "relative_intensity": 6, "raman_active": true, "kinetic_energy": "O 67%", "motion": "bends Si₂O₇ groups"}, {"frequency_cm-1": 355, "symmetry": "B (⊥ b)", "relative_intensity": 0, "raman_active": true, "kinetic_energy": "O 58%, Mg 31%", "motion": "bends Si₂O₇ groups"}, {"frequency_cm-1": 358, "symmetry": "A (∥ b)", "relative_intensity": 0, "raman_active": true, "kinetic_energy": "O 56%, Mg 33%", "motion": "bends Si₂O₇ groups"}, {"frequency_cm-1": 369, "symmetry": "B (⊥ b)", "relative_intensity": 3, "raman_active": true, "kinetic_energy": "O 72%, Si 17%", "motion": "bends Si₂O₇ groups"}, {"frequency_cm-1": 388, "symmetry": "A (∥ b)", "relative_intensity": 15, "raman_active": true, "kinetic_energy": "O 55%, Mg 40%"}, {"frequency_cm-1": 391, "symmetry": "B (⊥ b)", "relative_intensity": 15, "raman_active": true, "kinetic_energy": "O 54%, Mg 40%"}, {"frequency_cm-1": 440, "symmetry": "B (⊥ b)", "relative_intensity": 0, "raman_active": true, "kinetic_energy": "O 62%, Si 36%", "motion": "bends Si₂O₇ groups"}, {"frequency_cm-1": 443, "symmetry": "A (∥ b)", "relative_intensity": 0, "raman_active": true, "kinetic_energy": "O 71%, Si 29%", "motion": "bends Si₂O₇ groups"}, {"frequency_cm-1": 460, "symmetry": "B (⊥ b)", "relative_intensity": 37, "raman_active": true, "kinetic_energy": "O 72%, Si 23%", "motion": "bends Si₂O₇ groups"}, {"frequency_cm-1": 462, "symmetry": "A (∥ b)", "relative_intensity": 36, "raman_active": true, "kinetic_energy": "O 73%, Si 23%", "motion": "bends Si₂O₇ groups"}, {"frequency_cm-1": 471, "symmetry": "A (∥ b)", "relative_intensity": 6, "raman_active": true, "kinetic_energy": "O 92%", "motion": "bends Si₂O₇ groups"}, {"frequency_cm-1": 481, "symmetry": "B (⊥ b)", "relative_intensity": 6, "raman_active": true, "kinetic_energy": "O 94%", "motion": "bends Si₂O₇ groups"}, {"frequency_cm-1": 486, "symmetry": "B (⊥ b)", "relative_intensity": 2, "raman_active": true, "kinetic_energy": "O 88%", "motion": "bends Si₂O₇ groups"}, {"frequency_cm-1": 503, "symmetry": "A (∥ b)", "relative_intensity": 0, "raman_active": true, "kinetic_energy": "O 69%, Si 16%", "motion": "bends Si₂O₇ groups"}, {"frequency_cm-1": 509, "symmetry": "B (⊥ b)", "relative_intensity": 0, "raman_active": true, "kinetic_energy": "O 74%, Si 16%", "motion": "bends Si₂O₇ groups"}, {"frequency_cm-1": 523, "symmetry": "A (∥ b)", "relative_intensity": 0, "raman_active": true, "kinetic_energy": "O 56%, Mg 36%", "motion": "stretches Mg–O"}, {"frequency_cm-1": 572, "symmetry": "B (⊥ b)", "relative_intensity": 3, "raman_active": true, "kinetic_energy": "O 52%, Mg 32%, Si 16%", "motion": "stretches Mg–O"}, {"frequency_cm-1": 575, "symmetry": "A (∥ b)", "relative_intensity": 4, "raman_active": true, "kinetic_energy": "O 54%, Mg 31%, Si 16%", "motion": "stretches Mg–O"}, {"frequency_cm-1": 593, "symmetry": "A (∥ b)", "relative_intensity": 0, "raman_active": true, "kinetic_energy": "O 70%, Si 27%", "motion": "bends Si₂O₇ groups"}, {"frequency_cm-1": 608, "symmetry": "B (⊥ b)", "relative_intensity": 7, "raman_active": true, "kinetic_energy": "O 66%, Mg 20%", "motion": "bends Si₂O₇ groups"}, {"frequency_cm-1": 611, "symmetry": "A (∥ b)", "relative_intensity": 2, "raman_active": true, "kinetic_energy": "O 65%, Mg 20%", "motion": "bends Si₂O₇ groups"}, {"frequency_cm-1": 624, "symmetry": "B (⊥ b)", "relative_intensity": 31, "raman_active": true, "kinetic_energy": "O 71%", "motion": "bends Si₂O₇ groups"}, {"frequency_cm-1": 653, "symmetry": "A (∥ b)", "relative_intensity": 0, "raman_active": true, "kinetic_energy": "Si 50%, O 49%", "motion": "stretches Si–O symmetrically"}, {"frequency_cm-1": 671, "symmetry": "B (⊥ b)", "relative_intensity": 0, "raman_active": true, "kinetic_energy": "Si 53%, O 46%", "motion": "stretches Si–O symmetrically"}, {"frequency_cm-1": 848, "symmetry": "A (∥ b)", "relative_intensity": 28, "raman_active": true, "kinetic_energy": "O 87%", "motion": "stretches Si–O"}, {"frequency_cm-1": 849, "symmetry": "B (⊥ b)", "relative_intensity": 22, "raman_active": true, "kinetic_energy": "O 87%", "motion": "stretches Si–O symmetrically"}, {"frequency_cm-1": 906, "symmetry": "A (∥ b)", "relative_intensity": 0, "raman_active": true, "kinetic_energy": "O 78%, Si 22%", "motion": "stretches Si–O symmetrically"}, {"frequency_cm-1": 909, "symmetry": "B (⊥ b)", "relative_intensity": 12, "raman_active": true, "kinetic_energy": "O 76%, Si 23%", "motion": "stretches Si–O symmetrically"}, {"frequency_cm-1": 925, "symmetry": "A (∥ b)", "relative_intensity": 13, "raman_active": true, "kinetic_energy": "O 59%, Si 41%", "motion": "stretches Si–O antisymmetrically"}, {"frequency_cm-1": 931, "symmetry": "B (⊥ b)", "relative_intensity": 60, "raman_active": true, "kinetic_energy": "O 57%, Si 43%", "motion": "stretches Si–O antisymmetrically"}, {"frequency_cm-1": 933, "symmetry": "A (∥ b)", "relative_intensity": 43, "raman_active": true, "kinetic_energy": "O 58%, Si 41%", "motion": "stretches Si–O antisymmetrically"}, {"frequency_cm-1": 974, "symmetry": "B (⊥ b)", "relative_intensity": 17, "raman_active": true, "kinetic_energy": "O 64%, Si 36%", "motion": "stretches Si–O antisymmetrically"}, {"frequency_cm-1": 975, "symmetry": "A (∥ b)", "relative_intensity": 11, "raman_active": true, "kinetic_energy": "O 64%, Si 36%", "motion": "stretches Si–O antisymmetrically"}, {"frequency_cm-1": 993, "symmetry": "B (⊥ b)", "relative_intensity": 12, "raman_active": true, "kinetic_energy": "O 58%, Si 42%", "motion": "stretches Si–O antisymmetrically"}, {"frequency_cm-1": 999, "symmetry": "A (∥ b)", "relative_intensity": 0, "raman_active": true, "kinetic_energy": "O 55%, Si 45%", "motion": "stretches Si–O antisymmetrically"}, {"frequency_cm-1": 1005, "symmetry": "B (⊥ b)", "relative_intensity": 100, "raman_active": true, "kinetic_energy": "O 54%, Si 46%", "motion": "stretches Si–O antisymmetrically"}, {"frequency_cm-1": 1014, "symmetry": "A (∥ b)", "relative_intensity": 10, "raman_active": true, "kinetic_energy": "O 76%, Si 24%", "motion": "stretches Si–O antisymmetrically"}, {"frequency_cm-1": 1016, "symmetry": "B (⊥ b)", "relative_intensity": 7, "raman_active": true, "kinetic_energy": "O 76%, Si 24%", "motion": "stretches Si–O antisymmetrically"}]}, "structure": {"cell": {"a": 5.075, "b": 7.948, "c": 7.895, "beta": 91.08}, "sites": [["Sr", "2a", 0.0132, 0, 0.0874], ["Ca", "2a", -0.005, 0.6573, 0.4153], ["Mg", "2a", 0.4963, 0.8335, 0.7464], ["Si", "2a", 0.4296, 0.4766, 0.6015], ["Si", "2a", 0.4448, 0.1958, 0.8803], ["O", "2a", 0.2395, 0.696, 0.1216], ["O", "2a", 0.255, 0.9834, 0.3997], ["O", "2a", 0.2777, 0.4168, 0.429], ["O", "2a", 0.2941, 0.0247, 0.8207], ["O", "2a", 0.2835, 0.6486, 0.6606], ["O", "2a", 0.3112, 0.2546, 0.056], ["O", "2a", 0.3258, 0.3344, 0.7402]], "relaxed_in": "r²SCAN", "starting_structure": "a calculated one from the Materials Project"}, "ground_state": {"method": "r²SCAN", "program": "dft", "energy_above_hull_meV_per_atom": 11, "magnetic_order": "none"}, "notes_on_the_results": {"notes": ["The Born charges, as means over directions and each element's atoms, are 2.43 for Sr, 2.39 for Ca, 1.94 for Mg, 2.83 for Si and −1.78 for O. A line's dipole needn't follow from the mean Born charges, since their principal values run from −2.82 to −1.30 for O."]}, "run_times": {"this_property": ["r²SCAN DFPT Γ-point phonons, permittivity and Born charges with their ground state (24 atoms, 36 k-points, further k-points of its own for the field's response): 57 s on 16 vCPUs (AMD EPYC)."]}}